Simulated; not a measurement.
{"formula": "InAsS3", "space_group": "Pnma", "property": "band gap under pressure", "method": {"name": "r²SCAN+rVV10, from cells of slightly less and more volume with the shape and atoms relaxed, at 0 K", "program": "dft", "known_error": "In our tests of r²SCAN on nine mostly stiff crystals without moments, the gap's dE/d ln V was on average 1.0 eV from the measured one and its dE/dP 7 meV per GPa, though a soft crystal's error per GPa can be many times that."}, "notes": ["Its molecules, chains or layers are only weakly bound to one another, so the modulus, and any slope per GPa, is rough.", "The remaining notes are on the crystal's structure and ground state.", "The gap in r²SCAN+rVV10 is typically 20 to 30% too narrow, by our tests."], "caution": "The crystal's structure or ground state is in some doubt; see the notes after the results.", "values": {"gap_slope_with_pressure_meV_per_GPa": 57.0, "gap_slope_with_log_volume_eV": -1.25, "least_direct_gap_slope_with_log_volume_eV": -2.15, "hydrostatic_bulk_modulus_GPa": 21.9}, "structure": {"cell": {"a": 9.501, "b": 3.68, "c": 13.216}, "sites": [["In", "4c", 0.1467, 0.25, 0.0414], ["As", "4c", 0.0479, 0.25, 0.634], ["S", "4c", 0.0011, 0.25, 0.8794], ["S", "4c", 0.1583, 0.25, 0.4807], ["S", "4c", 0.3162, 0.25, 0.2001]], "relaxed_in": "r²SCAN+rVV10", "starting_structure": "a guess, made by putting other elements into another crystal's structure, and relaxing or resizing it with learned potentials"}, "ground_state": {"method": "r²SCAN+rVV10", "program": "dft", "energy_above_hull_meV_per_atom": 43, "band_gap_eV": 1.11, "magnetic_order": "none"}, "notes_on_the_results": {"notes": ["With 2% less and more volume (steps of 0.02 in ln V), and the shape and atoms relaxed, the pressure changes by +0.48 and −0.40 GPa, which is a bulk modulus of 21.9 GPa. Each 1% of volume changes a by 0.09%, b by 0.04% and c by 0.87%.", "The r²SCAN+rVV10 gap changes by +28 meV when squeezed and by −21 meV when stretched, so dE/d ln V is −1.25 eV and dE/dP is 57.0 meV per GPa.", "The least direct gap changes by +47 meV when squeezed and by −39 meV when stretched, so its dE/d ln V is −2.15 eV and its dE/dP is 98.4 meV per GPa.", "The remaining notes are on the crystal's structure and ground state.", "Learned potentials relaxed some other structures of this formula and put them higher, and DFT didn't calculate them, so one may still be lower."]}, "run_times": {"this_property": ["r²SCAN+rVV10 relaxation in a fixed cell, 8 runs (20 atoms, 84 k-points): from 20 s (4 steps) to 35 s (6 steps) on 16 vCPUs (AMD EPYC), summing to 3.7 min.", "r²SCAN+rVV10 single point with band energies, 3 runs (20 atoms, 20 k-points): from 9 s (bands at 33 k-points) to 15 s (bands at 31 k-points) on 16 vCPUs (AMD EPYC), summing to 35 s.", "Together these used 68 vCPU-minutes."]}}